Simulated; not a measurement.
{"step": "Pt(CH3)3(Cp)* → Pt(CH2)(CH3)2(Cp)* + H*", "abbreviations": {"Cp": "cyclopentadienyl, C5H5"}, "face": "Pt(111)", "about": "Part of a network of reactions for the thermal atomic layer deposition of Pt on itself. The slab was cut from the crystal at rev-vdW-DF2's lattice (a = 3.954 Å), and is 6.8 Å thick, with its lowest 50% of atoms held. In rev-vdW-DF2's tests of this slab with Cl, CO and an adatom, a finer k-mesh than the energies' moved an energy of adsorption by up to 0.02 eV (1.5%), a wider cell (where the site was the same) by 0.03 eV (1.7%), and more held layers by 0.04 eV (2.7%), where the percentages are of those energies' mean size.", "method": "Plane-wave PAW DFT in our DFT code. rev-vdW-DF2 made the structures and vibrations, from starts that learned potentials proposed, and r²SCAN+rVV10, optB88-vdW and RPBE are single points on those structures. optB88-vdW is close kin to rev-vdW-DF2, so their agreement shows little, and RPBE has no dispersion, so it binds large fragments too weakly. A star marks what is adsorbed. Each fragment is alone in its cell on a clean face, where a film that grows is crowded and rough. Energies are electronic, with no zero-point energy unless they say so. The slab is Pt76, with its lowest 38 atoms held, in a cell of 1.29 nm² by 27.5 Å, with a dipole correction. Its k-mesh is 2×2 shifted for structures and 3×3 shifted for energies, which are extrapolated from a Gaussian smearing of 0.2 eV. Each energy had a search for lower electronic states. rev-vdW-DF2's also tested for a magnet, and the other methods have spin only where it found one. Wavenumbers are with the slab held still, so by the reduced mass the stretch of a bond to one of its atoms is too low, by up to about half where that atom is much the lighter. Reactants and products are each at their lowest found, and apart, from runs that aren't among those timed here. For a metal complex that any cycle doses, a whole silane, H2, O2, O3 and N2O, that is only among the forms in which it lands from the gas. Free molecules and solids were relaxed in rev-vdW-DF2 too, in cells and meshes of their own, and each method has one cutoff for them and the slab. Atoms count as bonded within 1.22 times the sum of their covalent radii plus 0.1 Å, and hollows of different stacking aren't told apart.", "search": "The learned potential PET-MAD began 18 scans and 40 guesses with the bonds half made, and refined the lowest, which it also tried at 24 other places. Another learned potential climbed from 32 copies of the lowest tops. DFT tried 2 of the lowest paths, and a lower one may exist. Moves between sites and conformers are taken to be faster than the step. One calculator jumped between all these structures, which is the likely cause of any warning on its trajectory's energy.", "known_errors": ["Against 15 barriers of small molecules on Ru, Rh, Ir and NiAl, derived from measurements (three are those of functionals that match molecular beams, one of them RPBE), the mean absolute error was 0.41 eV (46% of the mean size) in rev-vdW-DF2, 0.50 (55%) in r²SCAN+rVV10, 0.35 (39%) in optB88-vdW and 0.16 (18%) in RPBE. On average rev-vdW-DF2 put the 7 from the gas 0.56 eV (77%) too low, the 5 splittings on the surface 0.29 eV (31%) too low and the 3 recombinations 0.28 eV (22%) too high. In rev-vdW-DF2, 29 differences between them of over 0.2 eV (0.87 on average) were 58% off, and 86% had the right sign. So rev-vdW-DF2 missed our pass mark (0.2 eV and 25%, with differences under 50% off and 85% right in sign). RPBE met it. Trends between faces are barely tested. No measured case had a halogen, a precursor or a large ligand, or was on Mo or a silicide.", "In all 26 whole reactions that were checked against tabulated enthalpies (of metal halides, carbonyls and RuO₄), all four methods put the way from the gaseous precursor to the film too far uphill, by a mean 1.6 to 1.9 eV a molecule (47% to 57% of the mean size). Their spread doesn't show this error, and how it's shared among the steps is unknown.", "A random 162 steps were searched again on PET-MAD alone, about three times as hard and from another seed. In rev-vdW-DF2 its top was over 0.1 eV lower (about 14% of a typical barrier) in 24, and that much higher in 11. Only 10 of the lower ones were converged saddles that lead to the products, and those were at most 0.5 eV lower.", "As a test of the program alone, VASP made r²SCAN+rVV10 single points on the same structures for 1099 steps of smaller fragments without spin. Its barriers differed from our DFT code's by a mean 0.004 eV (0.6% of their mean size), and by at most 0.03."], "outcome": "The top is a saddle that was converged on DFT's forces, with a negative curvature along its mode. DFT relaxations from its two sides gave the structures before and after it. Those could stop at 0.05 eV/Å, so either may be a shelf and no true minimum.", "top_above_the_reactants_eV": {"rev-vdW-DF2": 0.84, "r²SCAN+rVV10": 0.9, "optB88-vdW": 0.81, "RPBE": 0.78, "range": "0.12 eV, 14% of their mean size (0.09 eV without RPBE)"}, "top_above_the_free_molecule_eV": {"rev-vdW-DF2": -0.44, "r²SCAN+rVV10": -0.76, "optB88-vdW": -0.47, "RPBE": 1.04, "range": "1.80 eV, 266% of their mean size (0.32 eV without RPBE)", "signs": "differ, but only by RPBE's"}, "reaction_energy_eV": {"rev-vdW-DF2": -1.63, "r²SCAN+rVV10": -1.94, "optB88-vdW": -1.47, "RPBE": -0.58, "range": "1.36 eV, 97% of their mean size (0.47 eV without RPBE)", "signs": "agree"}, "rates": {"about": "By transition-state theory, at kT/h over the highest in free energy of the top and the two sides, with no tunnelling, diffusion or count of equivalent paths. Where two fragments meet, a constant is per site, and is to be multiplied by both coverages. The adsorbate's atoms vibrate harmonically on a rigid slab, with imaginary modes and those under 50 cm⁻¹ raised to that, which understates the entropy of what is loosely bound.", "°C": [200, 300, 400], "forward": {"rev-vdW-DF2_zero_point_change_to_the_top_eV": -0.11, "rev-vdW-DF2_prefactor_over_the_top_at_300_°C_per_s": "3.4e+12", "log10_rate_constant_per_s": {"rev-vdW-DF2": [4.6, 6.0, 7.0], "r²SCAN+rVV10": [4.0, 5.5, 6.6], "optB88-vdW": [5.0, 6.3, 7.3], "RPBE": [5.3, 6.6, 7.5], "range": [1.3, 1.1, 0.9], "range_without_RPBE": [1.0, 0.8, 0.7]}}, "backward": {"rev-vdW-DF2_zero_point_change_to_the_top_eV": 0.02, "rev-vdW-DF2_prefactor_over_the_top_at_300_°C_per_s": "2.6e+14", "log10_rate_constant_per_s": {"rev-vdW-DF2": [-12.2, -7.5, -4.2], "r²SCAN+rVV10": [-16.2, -10.8, -7.0], "optB88-vdW": [-10.2, -5.8, -2.7], "RPBE": [-0.5, 2.2, 4.1], "range": [15.7, 13.0, 11.1], "range_without_RPBE": [6.0, 5.0, 4.3]}}, "from_the_gas": {"about": "Of an ideal gas that is trapped at every collision, and then either leaves or takes this step, on 15 sites a nm².", "collisions_per_site_and_s_at_10_Pa": [4600.0, 4200.0, 3900.0], "log10_chance_per_collision": {"rev-vdW-DF2": [-0.4, -1.1, -1.7], "r²SCAN+rVV10": [0.0, 0.0, -0.1], "optB88-vdW": [-0.2, -0.9, -1.4], "RPBE": [-15.9, -14.0, -12.7], "range": [15.9, 14.0, 12.6], "range_without_RPBE": [0.4, 1.1, 1.6]}}}, "in_rev-vdW-DF2": {"apart": {"Pt(CH3)3(Cp)*": "C to 1 Pt (×3)", "Pt(CH2)(CH3)2(Cp)*": "Pt to 3 Pt; C to 1 Pt (×5)", "H*": "H to 3 Pt"}, "along_the_path": {"before": {"eV_against_the_top_on_the_structures_mesh": -0.46, "parting_C6–H7_Å": 1.13, "bonded": "no bond to the slab"}, "top": {"eV_against_the_top_on_the_structures_mesh": 0.0, "parting_C6–H7_Å": 1.61, "bonded": "C to 1 Pt; H to 1 Pt"}, "after": {"eV_against_the_top_on_the_structures_mesh": -0.5, "parting_C6–H7_Å": 2.8, "bonded": "C to 1 Pt; H to 3 Pt"}}, "at_the_top": {"bonds_to_the_slab_Å": {"C6–Pt(s)": [2.2], "H7–Pt(s)": [1.66]}, "own_bonds_Å": {"Pt1–C2": 2.08, "Pt1–C6": 2.07, "Pt1–C10": 2.09, "Pt1–C14": 2.32, "Pt1–C16": 2.35, "C14–C16": 1.43, "Pt1–C18": 2.36, "C16–C18": 1.43, "Pt1–C20": 2.35, "C18–C20": 1.43, "Pt1–C22": 2.31, "C14–C22": 1.43, "C20–C22": 1.44}, "bader_charge_e": 0.35, "bader_charges_e": {"Pt1": 0.5, "C2": -0.1, "C6": -0.2, "C10": -0.08, "C14": -0.09, "C16": -0.09, "C18": -0.08, "C20": -0.1, "C22": -0.08}, "work_function_eV": {"clean": 5.95, "with_it": 4.6}, "d_band_centre_of_the_bonded_atoms_when_clean_eV": -2.18, "largest_move_of_a_slab_atom_Å": 0.19, "wavenumbers_cm-1": "953i 22 25 41 54 60 80 113 137 147 164 185 227 237 249 263 294 387 429 506 528 539 564 566 696 775 787 807 812 817 831 837 847 859 886 893 960 990 997 1012 1039 1042 1104 1201 1228 1241 1302 1327 1332 1387 1402 1404 1408 1417 1428 1582 2881 2948 2953 2979 3021 3038 3047 3054 3073 3109 3137 3150 3158", "structure_Å": "Pt1 0.00 0.00 3.79; C2 -1.86 -0.74 3.24; H3 -1.70 -1.71 2.73; H4 -2.49 -0.89 4.13; H5 -2.37 -0.05 2.55; C6 -0.17 1.51 2.38; H7 -0.04 0.23 1.41; H8 -1.12 2.04 2.49; H9 0.71 2.16 2.49; C10 -1.14 1.31 4.94; H11 -0.53 2.19 5.18; H12 -2.05 1.62 4.41; H13 -1.42 0.79 5.87; C14 0.84 -1.91 4.79; H15 0.18 -2.71 5.12; C16 1.47 -1.81 3.51; H17 1.37 -2.52 2.68; C18 2.26 -0.62 3.50; H19 2.84 -0.26 2.65; C20 2.13 0.02 4.77; H21 2.62 0.94 5.08; C22 1.25 -0.79 5.57; H23 0.94 -0.57 6.59; Pt(s) -0.19 1.34 0.19"}}, "notes": ["Pt(CH3)3(Cp)* is taken as it lands from the gas, with no full bond from its Pt to the slab. A form with one may be much lower, and may be the one in which it lands on another face.", "In RPBE the reactant lies above the free molecule at this structure, so that method's rates here mean little."], "doubts": ["Some of these results are doubtful; see the notes after them."], "notes_on_the_results": {"doubts": ["Pt(CH2)(CH3)2(Cp)* has a ring that lies on the slab, and holds its Pt by only one carbon, so it's well on the way to splitting."]}, "run_times": ["a search for a fragment's poses with the learned potential PET-MAD (99 atoms): 1,428 s on 16 vCPUs (Intel Xeon).", "a search for a step's saddles with the learned potential PET-MAD (99 atoms): 2,956 s on 16 vCPUs (AMD EPYC).", "rev-vdW-DF2 search for a saddle and its ends in our DFT code, with the learned potential PET-MAD choosing the steps (99 atoms): 2,005 s on 16 vCPUs (AMD EPYC).", "rev-vdW-DF2 relaxation of a slab in our DFT code (76 atoms): 85 s on 16 vCPUs (Intel Xeon).", "rev-vdW-DF2 single point on a slab in our DFT code, with a search for lower electronic states, 3 runs (76 to 99 atoms): 122 to 1,345 s each on 16 vCPUs (AMD EPYC, Intel Xeon).", "r²SCAN+rVV10 single point on a slab in our DFT code, with a search for lower electronic states, 2 runs (76 to 99 atoms): 477 to 539 s each on 16 vCPUs (AMD EPYC).", "optB88-vdW single point on a slab in our DFT code, with a search for lower electronic states, 2 runs (76 to 99 atoms): 126 to 224 s each on 16 vCPUs (AMD EPYC, Intel Xeon).", "RPBE single point on a slab in our DFT code, with a search for lower electronic states, 2 runs (76 to 99 atoms): 159 to 178 s each on 16 vCPUs (Intel Xeon).", "searches for saddles and their ends with a learned potential, and not DFT (99 atoms): 26 s on one shared H100.", "rev-vdW-DF2 force constants of an adsorbate by finite differences in our DFT code, 4 runs (99 atoms): 1,182 to 1,914 s each on 16 vCPUs (AMD EPYC, Intel Xeon)."]}